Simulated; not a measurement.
{"formula": "NiBi3", "space_group": "Pnma", "property": "vacancy", "of": {"defect": "Bi vacancy", "site": ["Bi", "4c", 0.3828, 0.25, 0.083], "charge": 0}, "method": {"name": "r²SCAN+rVV10 supercell, relaxed in a fixed cell", "program": "dft", "known_error": "In 25 pure metals the vacancy's energy was 0.3 eV from the measured one on average and up to 1.1 eV off; no alloy or metallic compound was checked, and of magnetic compounds only two oxides, whose O vacancies were 0.3 and 0.9 eV too high."}, "notes": ["It is in a supercell of 48 atoms that repeats every 9.8 Å.", "An element's sites are numbered in the order in which the structure lists them.", "The values leave out spin–orbit coupling."], "caution": "Some of these results are doubtful; see the notes after them.", "values": {"formation_energy_with_its_atom_put_in_its_element_eV": 0.29, "the_same_with_no_atom_moved_eV": 0.63, "element_as": "rhombohedral Bi (space group R-3m)", "change_of_net_moment_muB": 0.0}, "structure": {"cell": {"a": 8.84, "b": 4.139, "c": 11.42}, "sites": [["Ni", "4c", 0.0901, 0.25, 0.0176], ["Bi", "4c", 0.3061, 0.25, 0.3873], ["Bi", "4c", 0.3828, 0.25, 0.083], ["Bi", "4c", 0.4044, 0.25, 0.6736]], "relaxed_in": "r²SCAN+rVV10", "starting_structure": "a calculated one from the Materials Project"}, "ground_state": {"method": "r²SCAN+rVV10", "program": "dft", "energy_above_hull_meV_per_atom": 13, "magnetic_order": "none"}, "notes_on_the_results": {"notes": ["Of the sites that DFT relaxed, the cheapest is Bi2.", "Relaxing moves the nearest atom, Ni, by 0.15 Å outwards. The only distance that shortens by 0.4 Å or more, to under 3.6 Å, is Bi–Bi, from 4.14 to 3.47 Å.", "A learned potential (PET-OMat) gave DFT its first guesses, and found no other low minimum by pushing the atoms around this vacancy. From the undistorted crystal, DFT reached the same energy. Also relaxed: Bi1, 0.32 eV higher (its largest move is Bi's 0.52 Å and its shortest new contact is Bi–Bi at 3.41 Å); Bi3, 0.42 eV higher (its largest move is Bi's 0.53 Å and its shortest new contact is Bi–Bi at 3.34 Å). That comparison is only on the relaxation's coarser k-points.", "The crystal lies above a mixture that has elemental Bi, so Bi's chemical potential in it may be above the element's, which would raise the energy by as much."]}, "run_times": {"this_property": ["The learned potential PET-OMat, relaxations of a supercell with a vacancy (47 atoms, 3 defect positions): 61 s on 16 vCPUs (AMD EPYC).", "r²SCAN+rVV10 relaxation in a fixed cell, 7 runs (18 k-points): from 1.9 min (48 atoms, 6 steps) to 3.8 min (47 atoms, 8 steps) on 16 vCPUs (Intel Xeon), summing to 20 min.", "r²SCAN+rVV10 single point, 10 runs: from 55 s (47 atoms, 18 k-points) to 4.0 min (47 atoms, 120 k-points) on 16 vCPUs, summing to 24 min.", "r²SCAN+rVV10 single point, 5 runs (47 atoms, 18 k-points, spin-polarised): 5 to 6 s each on one H100 GPU, summing to 28 s.", "r²SCAN+rVV10 single point, 2 runs (47 atoms, 18 k-points): 2.1 to 4.5 min each on 4 vCPUs (Intel Xeon).", "r²SCAN+rVV10 single point (16 atoms, 360 k-points): 61 s on 16 vCPUs (AMD EPYC).", "r²SCAN+rVV10 single point (16 atoms, 54 k-points): 25 s on 4 vCPUs (Intel Xeon Platinum 8488C).", "Together these used 13 vCPU-hours and 28 s of an H100.", "Its runs, timed or not, include those on the perfect crystal, but not any shared ones behind its element's energy."]}}